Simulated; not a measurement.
{"formula": "K2Te3", "space_group": "Pnma", "property": "Bader charges", "method": {"name": "r²SCAN+rVV10, with Bader's analysis of the density", "program": "our DFT code", "known_error": "In our tests on over 100 crystals, our DFT code's and VASP's mean charges of an element differed by 0.01 e in the median, and by about 0.3 e at most, in perchlorates, where our DFT code's match a calculation with all the electrons."}, "notes": ["Sites are numbered by element in the order of the structure's list, and are given only where an element's atoms differ by 0.05 e or more.", "A Bader charge is not an oxidation state: in a salt it's usually smaller, and in an alloy it also counts how the atoms share the space.", "Our own script averages the atoms' charges, and gives any maximum of the density on a bond between two like atoms of a non-metal or metalloid to those atoms.", "The values leave out spin–orbit coupling.", "The remaining notes are on the crystal's structure and ground state.", "Without spin–orbit coupling, a narrow gap in r²SCAN+rVV10 of a compound of Sb, Te, Hg or Tl can be too wide as well as too narrow."], "caution": "The crystal's structure or ground state is in some doubt; see the notes after the results.", "values": {"mean_charges_e": {"K": 0.8, "Te": -0.53}, "charges_of_unlike_sites_e": {"Te1": -0.72, "Te2": -0.69, "Te3": -0.18}, "mean_basin_volumes_Å3": {"K": 22.6, "Te": 46.2}}, "structure": {"cell": {"a": 15.983, "b": 10.077, "c": 4.569}, "sites": [["K", "8d", 0.1232, 0.0296, 0.2199], ["Te", "4c", 0.0169, 0.25, 0.696], ["Te", "4c", 0.2392, 0.25, 0.7915], ["Te", "4c", 0.3767, 0.25, 0.1882]], "relaxed_in": "r²SCAN+rVV10", "starting_structure": "a measured one from the Crystallography Open Database"}, "ground_state": {"method": "r²SCAN+rVV10", "program": "our DFT code", "energy_above_hull_meV_per_atom": 0, "magnetic_order": "none"}, "notes_on_the_results": {"notes": ["The remaining notes are on the crystal's structure and ground state.", "Learned potentials relaxed some other structures of this formula and put them higher, and DFT didn't calculate them, so one may still be lower."]}, "run_times": {"this_property": ["Our DFT code, r²SCAN+rVV10 single point with Bader charges (20 atoms, 60 k-points): 25 s on 16 vCPUs (AMD EPYC)."]}}